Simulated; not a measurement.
{"formula": "Sr3Cr2HfO9", "space_group": "C2", "property": "magnetic ordering temperature, exchange couplings and magnons", "method": {"name": "r²SCAN+U (U = 1 eV on Cr) fit to collinear orders' energies, with a classical Monte Carlo", "program": "The DFT code and UppASD 6.0.2", "known_error": "On oxides and fluorides with a U it was mostly too low, and came within a quarter of the measured ordering temperature for 7 of 9 in our first test but only 1 of 11 in a second, where it gave 0.1 to 2 times the measured one, and it was far too high for a ferromagnetic iodide."}, "notes": ["The couplings are from the energies of collinear orders, with the relaxed crystal held. 18 runs were made, in cells of up to 60 atoms. The k-meshes have 30 to 64 points.", "The magnons are from linear spin-wave theory without anisotropy.", "The Curie–Weiss temperature is much rougher than an ordering temperature, and can have the wrong sign where couplings compete.", "A coupling's neighbours are the number of such pairs that an atom of its first site has, on average.", "With the same couplings, quantum spins S would have mean-field and Curie–Weiss temperatures (S + 1)/S times as large as these classical ones.", "With a U the couplings and magnons may still be too strong. Classical spins order too low, which can hide that in the temperature.", "The values leave out spin–orbit coupling.", "The remaining notes are on the crystal's structure and ground state.", "r²SCAN+U can choose the wrong magnetic order, or give one to a crystal that really has none.", "With a U, an order of the d orbitals can distort a crystal far more than it really does."], "values": {"neel_temperature_K": 89, "mean_field_temperature_K": 166, "curie_weiss_temperature_K": 2.3, "model_keeps_the_order": true, "magnon_bandwidth_meV": 73, "fastest_magnon_speed_km_per_s": 14, "slowest_magnon_speed_km_per_s": 5.5, "mean_spins_with_what_they_induce_μB": {"Cr": 2.0}, "chief_couplings": [{"pair": "Cr–Cr", "distance_Å": 3.79, "neighbours": 1, "spins": "parallel", "J_meV": 21.9}, {"pair": "Cr–Cr", "distance_Å": 3.89, "neighbours": 2, "spins": "opposed", "J_meV": -2.9}, {"pair": "Cr–Cr", "distance_Å": 5.52, "neighbours": 2, "spins": "opposed", "J_meV": -6.5}, {"pair": "Cr–Cr", "distance_Å": 5.52, "neighbours": 2, "spins": "opposed", "J_meV": 0.6}, {"pair": "Cr–Cr", "distance_Å": 5.56, "neighbours": 2, "spins": "parallel", "J_meV": -1.7}, {"pair": "Cr–Cr", "distance_Å": 5.62, "neighbours": 2, "spins": "parallel", "J_meV": 2.1}, {"pair": "Cr–Cr", "distance_Å": 5.64, "neighbours": 1, "spins": "opposed", "J_meV": -2.8}, {"pair": "Cr–Cr", "distance_Å": 6.77, "neighbours": 1, "spins": "parallel", "J_meV": -0.8}, {"pair": "Cr–Cr", "distance_Å": 6.8, "neighbours": 2, "spins": "opposed", "J_meV": -0.36}]}, "structure": {"cell": {"a": 9.531, "b": 5.564, "c": 6.796, "beta": 90.85}, "sites": [["Sr", "2a", 0, 0, 0], ["Sr", "4c", 0.1678, 0.4987, 0.676], ["Cr", "4c", 0.1651, 0.4965, 0.159], ["Hf", "2b", 0, 0.9991, 0.5], ["O", "2a", 0, 0.5066, 0], ["O", "4c", 0.0831, 0.2533, 0.3213], ["O", "4c", 0.0843, 0.7372, 0.3237], ["O", "4c", 0.1772, 0.0004, 0.6743], ["O", "4c", 0.2483, 0.2617, 0.0014]], "relaxed_in": "r²SCAN+U (U = 1 eV on Cr)", "starting_structure": "a calculated one from the Alexandria database"}, "ground_state": {"method": "r²SCAN+U", "program": "dft", "energy_above_hull_meV_per_atom": 33, "magnetic_order": "antiferromagnetic"}, "notes_on_the_results": {"notes": ["They are fitted to E = −Σ J e·e over pairs of unit vectors, so a positive J favours parallel spins. There are 10 couplings, out to 6.8 Å, which take in those of longer bonds. Of the couplings, 1 is too small to tell from none, and taken as none. The fit misses the energies by 0.47 meV per spin, where those energies span 38 meV per spin. With only 7 of the couplings it misses by 0.82, so the others may be standing in for something else, and the results are rough.", "All of one atom's couplings add up to: Cr +42.9 meV. In such a sum each counts as positive where it favours this order. In the model, parallel spins lie 21 meV per spin above this order, with the structure held.", "In the model this order is stable against every small turn, so no spiral, canting or other order lies lower.", "The remaining notes are on the crystal's structure and ground state.", "The crystal's relaxation began in space group P-3m1 with 15 atoms in the primitive cell, and didn't keep that symmetry.", "In our tests on oxides of tetravalent or pentavalent Cr, so narrow a gap in r²SCAN with a U was typically a quarter of HSE06's. So it may be several times too narrow, though the only one that we could set against measurement was too wide."]}, "run_times": {"this_property": ["r²SCAN+U single point, 18 runs (spin-polarised): from 54 s (30 atoms, 64 k-points) to 3.0 min (60 atoms, 36 k-points) on 16 vCPUs (AMD EPYC), summing to 35 min.", "UppASD, classical Heisenberg Monte Carlo temperature scan with the model's ground state and spin waves (4 spins and 30 couplings per cell, supercells of some thousands of spins): 27 s on 16 vCPUs (AMD EPYC).", "Together these used 9.5 vCPU-hours."]}}